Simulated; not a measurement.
{"formula": "BaReH9", "space_group": "P6_3/mmc", "property": "Seebeck coefficient against doping and temperature", "of": {"carriers": "electrons"}, "method": {"name": "Boltzmann equation at a constant relaxation time, on r²SCAN's bands with spin–orbit coupling", "program": "The DFT code and BoltzTraP2 26.3.1", "known_error": "In our only tests with gaps over 1 eV in r²SCAN, on three oxides and TiCoSb, whose gaps reach 2.2 eV, it fell short of all 14 measured coefficients, typically by a third. Our checks add no k-points between the lines that a note describes, so a value can occasionally be off by several times what they show, above all where many bands cross near an edge, as in a supercell."}, "notes": ["Each mass is that of one parabolic band with as many electrons and the same conductivity or Seebeck coefficient.", "The values without an axis are for grains of all orientations side by side.", "While one sign of carrier conducts, the coefficient depends on how the relaxation time changes with energy, and not on its length. The second set of values has scattering in proportion to the density of states, which in doped crystals missed measurements by more, nearly always falling short, and sometimes had the wrong sign.", "Doping only moves the Fermi level in the static crystal's bands, which is crude at 10²¹ per cm³. Phonon drag and polarons are left out, and whether the crystal can be so doped or so heated isn't calculated.", "The remaining notes are on the crystal's structure and ground state.", "The gap in r²SCAN is typically 20 to 30% too narrow, by our tests.", "With spin–orbit coupling a gap in r²SCAN is usually too narrow, so it needn't be nearer the real one than the gap without."], "caution": "Some of these results are doubtful; see the notes after them.", "values": {"net_doping_per_cm3": [1e+18, 1e+19, 1e+20, 1e+21], "seebeck_coefficient_microvolt_per_K": {"300 K": [-547, -350, -167, null], "600 K": [-646, -448, -256, -106], "900 K": [-708, -510, -315, -145]}, "seebeck_coefficient_with_scattering_by_density_of_states_microvolt_per_K": {"300 K": [-496, -300, -122, null], "600 K": [-583, -386, -194, -43], "900 K": [-637, -439, -244, -78]}, "seebeck_coefficient_by_axis_microvolt_per_K": {"a": {"300 K": [-541, -344, -160, -39], "600 K": [-628, -430, -237, -76], "900 K": [-679, -481, -285, -108]}, "c": {"300 K": [null, null, null, null], "600 K": [-658, -460, -269, null], "900 K": [-725, -527, -333, -161]}}, "conductivity_over_relaxation_time_1e18_per_ohm_m_s": {"300 K": [0.02, 0.2, 1.9, 17], "600 K": [0.018, 0.18, 1.8, 16], "900 K": [0.017, 0.17, 1.7, 15]}, "conductivity_over_relaxation_time_by_axis_1e18_per_ohm_m_s": {"a": {"300 K": [0.013, 0.13, 1.3, 8.9], "600 K": [0.011, 0.11, 1.1, 7.9], "900 K": [0.0093, 0.092, 0.9, 6.7]}, "c": {"300 K": [null, null, null, 32], "600 K": [0.032, 0.32, 3.2, 32], "900 K": [0.032, 0.32, 3.2, 31]}}, "fermi_level_above_the_conduction_band_bottom_eV": {"300 K": [-0.1, -0.04, 0.04, 0.21], "600 K": [-0.26, -0.14, -0.01, 0.19], "900 K": [-0.44, -0.26, -0.08, 0.16]}, "conductivity_mass_in_electron_masses": {"300 K": [1.4, 1.4, 1.5, 1.7], "600 K": [1.5, 1.5, 1.6, 1.8], "900 K": [1.7, 1.7, 1.7, 1.9]}, "seebeck_mass_in_electron_masses": {"300 K": [1.5, 1.5, 1.5, null], "600 K": [1.6, 1.6, 1.7, 1.9], "900 K": [1.8, 1.8, 1.8, 1.9]}, "highest_power_factor_over_relaxation_time_1e10_W_per_m_K2_s": {"300 K": null, "600 K": null, "900 K": 31}, "doping_at_that_power_factor_per_cm3": {"300 K": null, "600 K": null, "900 K": 1e+21}, "seebeck_coefficient_at_that_power_factor_microvolt_per_K": {"300 K": null, "600 K": null, "900 K": -145}, "gap_of_these_bands_eV": 4.07}, "structure": {"cell": {"a": 5.202, "c": 9.664}, "sites": [["Ba", "2a", 0, 0, 0], ["Re", "2c", "1/3", "2/3", 0.25], ["H", "6h", 0.1493, 0.2986, 0.25], ["H", "12k", 0.4672, 0.9344, 0.1262]], "relaxed_in": "r²SCAN", "starting_structure": "a calculated one from the Materials Project"}, "ground_state": {"method": "r²SCAN", "program": "dft", "energy_above_hull_meV_per_atom": 0, "magnetic_order": "none"}, "notes_on_the_results": {"notes": ["The bands have a gap of 4.07 eV, against a gap of 4.32 eV without spin–orbit coupling.", "Within 0.3 eV of their bottom, the conduction bands have minima at Γ (one valley).", "The sums count the calculated bands' states within 1.2 eV of the band edges, with BoltzTraP2's limit on the Fermi function's argument (fd._FD_XMAX) set to 60. For the second set, our script finds the mean squared velocity at each energy in bins of 0.005 meV, on up to eight randomly shifted k-meshes.", "BoltzTraP2 interpolated the bands from 126 k-points that symmetry leaves distinct, and misses further points near the edges by about 1 meV. The crystal's lattice planes lie up to 9.7 Å apart, so each k-point near a band edge was put on a line of 16 across the zone, at right angles to those planes. As a check, the sums were repeated with lines of half as many, and with a Fourier series that is smoother from one line to the next, each time with other random shifts. That changes the given tables of Seebeck coefficients and conductivities by 5% or less, with a coefficient's size taken as at least 86 μV/K and at most 500. Any that it changes by over 5%, or doesn't give, is null, as is an axis's coefficient wherever its conductivity is. So is any mass or power factor that rests on one, or itself changes by over 10%, or whose best doping isn't settled.", "The highest power factor is sought among the dopings of 10¹⁷ to 10²¹ per cm³ that give the coefficient the carriers' own sign, and leave the Fermi level within 0.5 eV of the gap. At 900 K it is still rising at one of those limits."]}, "run_times": {"this_property": ["r²SCAN+SOC single point with band energies, 2 runs (22 atoms, 75 k-points): 9 s (bands at 24 k-points) and 13 s (bands at 49 k-points) on 16 vCPUs (AMD EPYC).", "r²SCAN+SOC single point with band energies (22 atoms, 75 k-points, bands at 79 k-points): 32 s on 16 vCPUs (Intel Xeon).", "BoltzTraP2, band interpolation and Boltzmann transport, 3 runs (22 atoms, 9 bands): from 11 s to 17 s (both of those: 126 irreducible k-points) on 4 vCPUs (AMD EPYC), summing to 40 s.", "BoltzTraP2, band interpolation and search for valleys (22 atoms, 9 bands, 53 irreducible k-points): 2 s on 4 vCPUs (Intel Xeon).", "Together these used 17 vCPU-minutes."]}}